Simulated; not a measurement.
{"film": "amorphous In–Ga oxide (In:Ga = 2:1)", "defect": "one H in an oxygen vacancy", "method": "Plane-wave PAW DFT in VASP 6.6.1, with the potentials In_d, Ga_d_GW, Zn, O and H, at 450 eV, in a periodic amorphous cell of about 72 metal atoms, made self-consistent at the one k-point (¼, ¼, ¼). Each run begins with a rough one in PBEsol, which in a charged cell gives a BRMIX warning, as it starts from neutral atoms. Every run is a single point at a structure that r²SCAN relaxed in our DFT code, in a cell that a learned potential had quenched. A defect's structure is a minimum from a search about one site. It needn't be the lowest there, nor its charge the stable one. The cell has one defect for about 100 O, and a uniform background cancels any charge. Its O are matched to the perfect film's by the least movement, which also names any vacant site, and a distance from the defect is from the nearest of that site and its H. r²SCAN and LAK are meta-GGAs, and HSE06 is a screened hybrid. A shift is a core electron's binding energy, as XPS sees it, less its element's mean in the perfect cell. An initial-state shift has no hole, and is that of the depth of r²SCAN's 1s level, for the metals too. A shift with the hole comes from the cost in total energy of taking an electron from one atom's O 1s, In 3d, Ga 2p or Zn 2p shell and out of the cell, while the valence electrons relax, without spin, and the atoms and the other core electrons are held. That cost less the 1s level's depth is set against its mean over eight O, or two atoms of that metal, drawn at random from the perfect cell, and the difference is added to the initial-state shift. A defect's cell is aligned with the perfect one on the levels of the half of the atoms that lie furthest from the defect. The atoms described are any hydroxyl's O, the nearest metal to any H on metal and, where electrons are trapped, the nearby metal or pair of metals whose spheres gain most s electrons in r²SCAN. Beside an H, those must also match the metals that hold the electrons in our DFT code. If that leaves no O or no metal, the most changed one is added, which is that within 4 Å whose 1s level the defect moves most, up or down. In, Ga and Zn count as bonded to O within 2.65, 2.35 and 2.5 Å, and to H within 2.45, 2.2 and 2.25, and H to O within 1.3.", "film's_making": "The film is modelled by 8 cubic, periodic and stoichiometric cells of 180 atoms, with no surface and no hydrogen of their own. A learned potential cooled each from a melt, at 10 K/ps from 1,900 to 700 K, at no pressure. r²SCAN relaxed the cells to zero pressure, though a cube keeps a shear stress of about 1 GPa, and aged them: it put a vacancy (neutral, and +2) or a proton at each O, or a hydride beside each metal atom, relaxed, undid that and relaxed again, and kept any form that was over 0.04 eV lower with no O–O or metal–metal bond. A wider search can still find lower ones. A sputtered or ALD film isn't made so, and its structure may differ.", "known_errors": "An initial-state shift can have the wrong sign beside a defect: in our first 450 or so defects, r²SCAN's hole added 0.4 to 1.0 eV at a hydroxyl, and took 0.3 to 1.0 eV from a metal with trapped electrons, 0.2 ± 0.1 from a hydride's metal and 0.1 ± 0.2 from an O beside a vacancy. Beside a charged defect that was alone, with no free carriers, the shifts would be roughly 0.2 eV higher for each positive charge and lower for each negative one, which can be 100% of them, and that isn't added. The few drawn atoms leave the zero of the shifts with a hole unsure by about 0.04 eV, or 8% of a shift of 0.5 eV. In five defects' cells, a cutoff of 600 eV or four k-points moved r²SCAN's shifts by at most 0.01 eV, or 2% of their mean size. Between gases, such shifts were within about 5% of those of PySCF with all electrons, though each metal had only two or three gases. No larger cell was tried, and no second code has repeated a film.", "lab_check": "Against hydroxyls' measured O 1s shifts in eight crystalline hydroxides and oxyhydroxides, r²SCAN's were 14% (0.16 eV) off on average, mostly too small, which passes our bar of 25%. LAK's and HSE06's were 12% off. In amorphous InGaZnO₄, ZnGa₂O₄ and ZnAl₂O₄, seven separations of O 1s from a metal's line, less the same in that metal's own oxide, were 92% (0.23 eV) off in r²SCAN, which misses that bar, though the sources themselves scatter by 0.1 to 0.3 eV. The shifts of metal–metal bonds in GaSe and InSe had the right sign and were 33% too small, but are too few for a test. No shift at a vacancy or a hydride was checked.", "series": "XPS shifts: single H atoms in oxygen vacancies in amorphous In–Ga oxide (In:Ga = 2:1)", "cell": {"name": "cell 6, site 137", "atoms_with_no_defect": "In48 Ga24 O108", "side_Å": 13.28, "film's_density_g/cm³": 6.44}, "charge": "+1", "hydrogen_is": "H on metal", "metals_about_the_vacant_site_in_the_perfect_film": "In2Ga", "atoms_within_4_Å_of_the_defect_or_described_below,_by_their_numbers_in_this_cell,_xyz_in_Å": "the vacant site: 0.04 0.09 -0.28; H 179: 0.00 0.00 0.00; Ga 55: 0.54 -1.27 0.90; In 14: 0.11 2.08 0.32; O 161: 2.31 1.28 -0.47; In 28: 1.50 0.96 -2.34; O 154: -0.69 -1.47 2.23; O 149: 0.53 -2.81 -0.05; O 138: -0.12 1.71 2.34; O 167: 2.28 -1.02 1.48; O 123: 0.13 2.66 -1.70; O 156: 0.00 -0.07 -3.23; O 122: -2.04 2.37 -0.03; O 100: 2.34 -1.24 -1.85; In 47: -1.85 -0.87 -2.86; In 45: -1.77 0.20 2.96; O 129: -3.10 -1.22 -1.20; O 124: -2.54 1.18 -2.43; In 31: 3.49 -0.60 -0.17; In 6: -3.55 0.76 -0.63; O 98: -3.41 -0.01 1.42; In 1: 1.16 -3.01 -2.00; O 126: 1.56 3.50 1.05", "atoms": [{"line": "O 1s of atom 161", "is": "the most changed O within 4 Å", "neighbours_(and_how_many_O_each_metal_has)": "In at 2.06 Å (6 O), In at 2.18 Å (6 O), In at 2.24 Å (6 O), In at 2.48 Å (5 O)", "from_the_defect_Å": 2.58, "in_the_perfect_film": "In at 2.05 Å (6 O), In at 2.08 Å (6 O), In at 2.15 Å (6 O)", "moved_from_there_Å": 0.36, "initial-state_shift_in_r²SCAN_eV": 0.34, "of_which_the_change_from_the_perfect_film_eV": 0.72, "shift_with_the_hole_eV": {"r²SCAN": 0.15, "LAK": 0.15, "HSE06": 0.17}}, {"line": "Ga 2p of atom 55", "is": "the nearest metal to an H on metal", "neighbours": "O at 1.81, 1.82 and 1.85 Å; H at 1.65 Å; nearest metal In at 3.21 Å", "from_the_defect_Å": 1.65, "in_the_perfect_film": "O at 1.82, 1.84, 1.84 and 1.86 Å; nearest metal Ga at 3.24 Å", "moved_from_there_Å": 0.08, "initial-state_shift_in_r²SCAN_eV": 0.21, "of_which_the_change_from_the_perfect_film_eV": 0.57, "shift_with_the_hole_eV": {"r²SCAN": 0.08, "LAK": 0.06, "HSE06": 0.07}}], "other_atoms_within_4_Å": {"columns": "the atom (and its neighbours), its distance from the defect in Å, its initial-state shift in r²SCAN, and the change in that from the perfect film, in eV", "rows": ["In 14 (5 O and 1 H, was 5 O) 2.08 0.72 0.59", "In 28 (6 O) 2.67 0.56 0.61", "O 154 (InGa2) 2.76 0.31 0.11", "O 149 (InGa2) 2.86 -0.20 0.18", "O 138 (In3Ga) 2.90 0.30 0.13", "O 167 (In2Ga) 2.90 0.16 0.19", "O 123 (In4) 2.93 0.94 0.25", "O 156 (In3) 2.95 0.11 0.20", "O 122 (In3Ga) 3.09 0.18 0.04", "O 100 (In3Ga) 3.09 0.25 0.03", "In 47 (5 O) 3.33 0.01 0.09", "In 45 (6 O) 3.45 -0.07 0.02", "O 129 (In4) 3.52 -0.40 0.01", "O 124 (In4) 3.53 -0.01 0.03", "In 31 (6 O) 3.53 -0.30 0.23", "In 6 (6 O) 3.66 -0.04 0.06", "O 98 (In4) 3.69 0.07 0.03", "In 1 (6 O) 3.72 -0.17 0.08", "O 126 (In4) 3.97 0.44 -0.02"]}, "initial-state_shifts_in_r²SCAN_of_the_cell's_107_O": {"mean_change_from_the_perfect_film_of_the_13_within_4_Å_eV": 0.15, "greatest_eV": {"here": 0.94, "at_the_same_sites_in_the_perfect_film": 0.8}, "number_over_+0.8_eV": {"here": 1, "at_the_same_sites_in_the_perfect_film": 0}}, "rough_addition_to_the_shifts_beside_the_defect_if_it_were_alone,_with_no_background_or_free_carriers,_as_a_point_charge_in_the_film's_calculated_static_permittivity_eV": 0.17, "mean_seconds_for_one_hole_on_16_vCPUs,_with_the_last_two_starting_from_r²SCAN's_orbitals": {"the start in PBEsol": 334, "r²SCAN": 471, "LAK": 724, "HSE06": 2830}, "run_times": ["r²SCAN ground state, with core levels and field gradients, in VASP, 2 runs (180 atoms): 545 to 667 s each on 16 vCPUs (AMD EPYC, Intel Xeon).", "single points with a core hole in r²SCAN, then LAK, then HSE06, in VASP, 2 runs (180 atoms): 3,797 to 4,927 s each on 16 vCPUs (AMD EPYC).", "LAK ground state, with core levels and field gradients, in VASP (180 atoms): 553 s on 16 vCPUs (AMD EPYC).", "HSE06 ground state, with core levels and field gradients, in VASP (180 atoms): 3,111 s on 16 vCPUs (AMD EPYC)."]}